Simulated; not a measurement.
{"material": "amorphous Hf₀.₉Mg₀.₁O₁.₉ on InSb", "family": "amorphous insulators on silicon, germanium and other cubic channels", "design": {"channel": "InSb", "host": "Hf", "guest": "Mg", "share": 0.1, "nitrogen": 0}, "what": "one cell of amorphous Hf₀.₉Mg₀.₁O₁.₉", "formula": "Hf32Mg4O68", "method": "Quenched from the melt with the learned potential PET-MAD, which also gave the vibrations, and relaxed with its cell in r²SCAN (our DFT code). The gap with vibrations is from one snapshot, so its difference from the gap at rest is noisy. A gap is at Γ. It passes over one filled level for every 20 anions, and up to as many empty ones that are spread over fewer than ten atoms. The optical permittivity is from r²SCAN in VASP.", "check_against_measurements": {"summary": "This method failed its check, against internal photoemission from one group on 12 channels and photoemission from seven groups on silicon. Between channels, a change in the insulator's conduction edge over the channel's valence edge was 0.68 eV off (root mean square), where 0.5 was allowed and predicting no change gives 0.70. A change of insulator was 0.69 eV off for electrons, against 0.64, and 0.87 for holes, against 0.92. Without silica, both were about twice as far off as predicting no change. Against internal photoemission, the conduction edges of insulators other than silica lay 0.5 eV too low on silicon, on average, and 0.5 eV too high on germanium. Barriers for holes were 0.7 eV too high on average, and Al₂O₃'s and HfO₂'s on silicon 0.9 to 2.3 eV too high. Nine of the alloy channels weren't compared, SiGe among them. The channel's gap, which the barrier for electrons subtracts, is unchecked, as are the density, the permittivity and the bonds.", "properties": {}}, "caveats": ["By our own rule, a cell is partly crystallised if its cations' strongest Bragg peak is over half a perfect crystal's. Glassy ones have 0.15 to 0.4 of it, and some lie between.", "The hybrid's gaps of these glasses can miss those of real films by about 2 eV either way. Silica's is 9.9 eV against a measured 8.9 (Afanas'ev and Stesmans, 2000)."], "quench_ps": 14.1, "partly_crystallised": false, "density_g_cm3": 8.586, "optical_permittivity_zz": 4.059, "gap_ev": {"r2scan": 4.599, "hse06": 5.669, "dielectric_dependent_pbe0": 6.385, "dielectric_dependent_pbe0_with_vibrations": 5.929}, "cations": {"Hf": {"anions_around": 6.438, "median_bond_angstrom": 2.102}, "Mg": {"anions_around": 5.0, "median_bond_angstrom": 2.081}}, "largest_force_left_ev_angstrom": 0.033, "structure_from_learned_potential": {"lattice_angstrom": [[11.014, 0.0, 0.0], [0.0, 11.014, 0.0], [0.0, 0.0, 11.014]], "sites_fractional": [["O", 0.6614, 0.2386, 0.3074], ["Hf", 0.2074, 0.3035, 0.7626], ["Hf", 0.0605, 0.4507, 0.5253], ["O", 0.0409, 0.1453, 0.9169], ["Hf", 0.5415, 0.7588, 0.2614], ["O", 0.0969, 0.3755, 0.8886], ["O", 0.0333, 0.6397, 0.5739], ["Hf", 0.4885, 0.4166, 0.5705], ["O", 0.5689, 0.801, 0.4424], ["O", 0.3867, 0.6537, 0.2119], ["Hf", 0.8523, 0.9792, 0.2575], ["O", 0.6004, 0.0541, 0.9183], ["O", 0.498, 0.0665, 0.6997], ["O", 0.5432, 0.8534, 0.1057], ["Mg", 0.6054, 0.4376, 0.2828], ["Hf", 0.7494, 0.8638, 0.0335], ["O", 0.8008, 0.2621, 0.0916], ["O", 0.894, 0.4568, 0.6013], ["Hf", 0.2459, 0.8948, 0.4099], ["O", 0.1059, 0.8542, 0.5452], ["O", 0.2495, 0.8284, 0.0549], ["Hf", 0.6389, 0.1767, 0.0642], ["O", 0.1912, 0.4689, 0.6658], ["O", 0.3669, 0.9211, 0.5512], ["O", 0.481, 0.581, 0.4776], ["O", 0.8053, 0.9532, 0.8687], ["O", 0.6371, 0.3178, 0.5965], ["O", 0.9274, 0.9055, 0.1063], ["O", 0.4516, 0.5664, 0.6963], ["O", 0.1481, 0.6495, 0.8773], ["Hf", 0.2847, 0.5699, 0.7845], ["Hf", 0.6378, 0.93, 0.7663], ["Hf", 0.2053, 0.2446, 0.1038], ["O", 0.2063, 0.0562, 0.0956], ["O", 0.092, 0.278, 0.5945], ["O", 0.3799, 0.9053, 0.2816], ["O", 0.4834, 0.1407, 0.4515], ["Hf", 0.7327, 0.8652, 0.4949], ["O", 0.5477, 0.2749, 0.9232], ["Hf", 0.841, 0.6317, 0.6446], ["O", 0.9584, 0.1188, 0.2987], ["O", 0.7061, 0.0112, 0.3765], ["O", 0.2834, 0.2411, 0.2601], ["O", 0.9625, 0.6188, 0.2949], ["O", 0.1721, 0.5121, 0.3771], ["Hf", 0.5801, 0.64, 0.8225], ["Hf", 0.192, 0.0313, 0.9109], ["O", 0.8432, 0.2214, 0.4671], ["Mg", 0.7789, 0.3768, 0.7178], ["Hf", 0.4468, 0.1372, 0.8533], ["Hf", 0.8063, 0.611, 0.1961], ["O", 0.2007, 0.0782, 0.4647], ["Hf", 0.4291, 0.7353, 0.5695], ["Hf", 0.0777, 0.4816, 0.2191], ["O", 0.2861, 0.2128, 0.9384], ["Hf", 0.8528, 0.2858, 0.2822], ["O", 0.5159, 0.7986, 0.7213], ["O", 0.2532, 0.1148, 0.7432], ["Hf", 0.972, 0.601, 0.9415], ["Mg", 0.3401, 0.5654, 0.3643], ["O", 0.3708, 0.9845, 0.9196], ["O", 0.7285, 0.0289, 0.1248], ["O", 0.8412, 0.2308, 0.8193], ["O", 0.9253, 0.4873, 0.0915], ["Hf", 0.0012, 0.7478, 0.4234], ["Hf", 0.0221, 0.1467, 0.4858], ["O", 0.7439, 0.7976, 0.2281], ["O", 0.0958, 0.6443, 0.1056], ["Hf", 0.1001, 0.7762, 0.7081], ["O", 0.3972, 0.6129, 0.9364], ["O", 0.1079, 0.8381, 0.3016], ["Hf", 0.4571, 0.2258, 0.2914], ["Hf", 0.6745, 0.1576, 0.4899], ["O", 0.0404, 0.3038, 0.1362], ["Hf", 0.4636, 0.4245, 0.9915], ["Hf", 0.2761, 0.6482, 0.07], ["Hf", 0.3878, 0.9507, 0.1074], ["O", 0.9017, 0.9008, 0.4181], ["O", 0.5222, 0.3442, 0.1474], ["O", 0.8386, 0.6947, 0.028], ["O", 0.9418, 0.7013, 0.7829], ["Hf", 0.9226, 0.0674, 0.7975], ["O", 0.3655, 0.2905, 0.6268], ["O", 0.6929, 0.5498, 0.7126], ["Hf", 0.9345, 0.321, 0.9622], ["O", 0.2981, 0.7246, 0.4405], ["O", 0.4775, 0.1122, 0.1394], ["O", 0.6212, 0.6024, 0.2211], ["O", 0.4631, 0.385, 0.3864], ["Hf", 0.3534, 0.0996, 0.579], ["O", 0.2482, 0.4519, 0.1091], ["O", 0.3471, 0.4029, 0.8424], ["O", 0.9653, 0.0592, 0.6262], ["O", 0.7806, 0.4505, 0.2857], ["O", 0.0028, 0.3641, 0.3632], ["O", 0.7083, 0.0189, 0.6125], ["O", 0.0774, 0.9236, 0.8186], ["Mg", 0.0846, 0.8327, 0.1303], ["O", 0.6495, 0.7872, 0.9008], ["O", 0.6057, 0.5145, 0.95], ["O", 0.877, 0.4664, 0.8641], ["O", 0.7455, 0.8011, 0.6675], ["O", 0.2738, 0.7272, 0.6894], ["O", 0.8206, 0.6967, 0.4749]]}, "structure_after_r2scan": {"lattice_angstrom": [[11.085, 0.272, -0.098], [0.272, 11.282, -0.03], [-0.098, -0.03, 10.673]], "sites_fractional": [["O", 0.6544, 0.2422, 0.2921], ["Hf", 0.2082, 0.3004, 0.7791], ["Hf", 0.0625, 0.4461, 0.5361], ["O", 0.0575, 0.1128, 0.9299], ["Hf", 0.4921, 0.7481, 0.2651], ["O", 0.0924, 0.3304, 0.9199], ["O", 0.0321, 0.6365, 0.5756], ["Hf", 0.4853, 0.3882, 0.5917], ["O", 0.5622, 0.7879, 0.442], ["O", 0.3752, 0.6345, 0.1913], ["Hf", 0.8724, 0.9726, 0.2599], ["O", 0.6031, 0.054, 0.9249], ["O", 0.494, 0.0468, 0.6934], ["O", 0.546, 0.8484, 0.1245], ["Mg", 0.6098, 0.4476, 0.2739], ["Hf", 0.7612, 0.8734, 0.0312], ["O", 0.788, 0.2713, 0.0881], ["O", 0.8919, 0.4614, 0.5936], ["Hf", 0.2303, 0.9008, 0.3984], ["O", 0.1227, 0.83, 0.5339], ["O", 0.2627, 0.8373, 0.0247], ["Hf", 0.6395, 0.1742, 0.0763], ["O", 0.1996, 0.4556, 0.6704], ["O", 0.3568, 0.9229, 0.544], ["O", 0.4063, 0.5659, 0.5699], ["O", 0.8048, 0.9561, 0.8575], ["O", 0.6444, 0.31, 0.6002], ["O", 0.9328, 0.922, 0.0863], ["O", 0.4948, 0.4753, 0.7616], ["O", 0.1592, 0.6288, 0.8557], ["Hf", 0.3173, 0.5602, 0.7561], ["Hf", 0.6397, 0.9232, 0.7582], ["Hf", 0.17, 0.2184, 0.074], ["O", 0.2131, 0.0438, 0.0925], ["O", 0.096, 0.2771, 0.6116], ["O", 0.3618, 0.9107, 0.2697], ["O", 0.4674, 0.1738, 0.4517], ["Hf", 0.7286, 0.8617, 0.4755], ["O", 0.5529, 0.2722, 0.9228], ["Hf", 0.842, 0.6355, 0.6429], ["O", 0.9629, 0.1161, 0.3014], ["O", 0.7097, 0.0123, 0.3636], ["O", 0.2651, 0.2689, 0.2261], ["O", 0.9779, 0.6125, 0.2925], ["O", 0.1719, 0.4995, 0.3932], ["Hf", 0.5922, 0.6414, 0.8424], ["Hf", 0.207, 0.0032, 0.8938], ["O", 0.8335, 0.2183, 0.4647], ["Mg", 0.7848, 0.3808, 0.7081], ["Hf", 0.4538, 0.14, 0.8461], ["Hf", 0.8076, 0.6223, 0.2069], ["O", 0.1948, 0.0782, 0.4555], ["Hf", 0.4232, 0.7521, 0.568], ["Hf", 0.0744, 0.4612, 0.2314], ["O", 0.2953, 0.2017, 0.9354], ["Hf", 0.8518, 0.2834, 0.2798], ["O", 0.5237, 0.782, 0.7185], ["O", 0.2457, 0.1046, 0.7346], ["Hf", 0.9745, 0.6176, 0.9471], ["Mg", 0.3318, 0.5553, 0.3737], ["O", 0.3891, 0.9856, 0.9104], ["O", 0.7371, 0.0321, 0.13], ["O", 0.8513, 0.2365, 0.8238], ["O", 0.9319, 0.4999, 0.0911], ["Hf", 0.9987, 0.7467, 0.4179], ["Hf", 0.0201, 0.1607, 0.4885], ["O", 0.7878, 0.8055, 0.2403], ["O", 0.0823, 0.7014, 0.0695], ["Hf", 0.1052, 0.7584, 0.7103], ["O", 0.4085, 0.622, 0.9202], ["O", 0.0863, 0.8563, 0.2912], ["Hf", 0.4347, 0.2584, 0.2788], ["Hf", 0.6703, 0.1527, 0.4755], ["O", 0.0143, 0.2975, 0.1466], ["Hf", 0.48, 0.4318, 0.9702], ["Hf", 0.2579, 0.6519, 0.0407], ["Hf", 0.4041, 0.962, 0.1], ["O", 0.9034, 0.9012, 0.4377], ["O", 0.5036, 0.3664, 0.1462], ["O", 0.8294, 0.6981, 0.0323], ["O", 0.94, 0.71, 0.785], ["Hf", 0.9275, 0.0689, 0.8066], ["O", 0.3836, 0.2667, 0.6777], ["O", 0.7004, 0.5627, 0.7163], ["Hf", 0.9161, 0.3422, 0.9698], ["O", 0.3289, 0.7316, 0.4018], ["O", 0.4761, 0.1219, 0.1514], ["O", 0.625, 0.6205, 0.2487], ["O", 0.4628, 0.4128, 0.3918], ["Hf", 0.3481, 0.0958, 0.5764], ["O", 0.1988, 0.4944, 0.1144], ["O", 0.312, 0.4184, 0.8819], ["O", 0.968, 0.0717, 0.6315], ["O", 0.789, 0.4502, 0.2824], ["O", 0.0092, 0.3407, 0.3835], ["O", 0.6967, 0.0137, 0.5982], ["O", 0.0827, 0.9103, 0.8061], ["Mg", 0.0994, 0.8683, 0.1098], ["O", 0.6547, 0.7951, 0.9027], ["O", 0.6255, 0.5253, 0.979], ["O", 0.8922, 0.477, 0.854], ["O", 0.7458, 0.8024, 0.6546], ["O", 0.2853, 0.7319, 0.6961], ["O", 0.8233, 0.6931, 0.4616]]}, "run_times": ["r²SCAN and HSE06 on the channel's crystal in our DFT code (8 atoms): 59 s on 16 vCPUs (AMD EPYC).", "melt, quench and vibrations of the glass with PET-MAD, 6 runs (104 atoms): 1,799 to 2,653 s each on 4 vCPUs (AMD EPYC).", "r²SCAN relaxation of the glass in our DFT code, 6 runs (104 atoms): 200 to 712 s each on 16 vCPUs (AMD EPYC).", "levels of the glass in our DFT code, once with HSE06 and twice with dielectric-dependent PBE0, 6 runs (104 atoms): 451 to 629 s each on 16 vCPUs (AMD EPYC).", "melt and quench of the insulator on the channel with PET-MAD, 10 runs (277 atoms): 995 to 1,517 s each on 16 vCPUs (AMD EPYC).", "r²SCAN relaxation of the stack in our DFT code, 10 runs (277 atoms): 444 to 1,409 s each on 16 vCPUs (AMD EPYC, Intel Xeon)."]}